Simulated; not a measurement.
{"formula": "CoRu3Ir12", "space_group": "P4/mmm", "property": "altermagnetism and spin splitting", "method": {"name": "r²SCAN", "program": "dft", "known_error": "Its classing of a given order agreed with a second analysis for all 137 antiferromagnets in our tests, so it is as sure as the calculated order and structure."}, "notes": ["In the calculated order, spins are opposed in half of the Co–Co pairs at 3.82 Å and in all at 5.40 Å. The real crystal's pattern can be another.", "The values leave out spin–orbit coupling.", "The remaining notes are on the crystal's structure and ground state.", "r²SCAN puts the magnetic metals Cr, Fe and Co too low in energy beside many of their compounds, so one that has been made can seem unstable, most of all where that element is among its competing phases.", "r²SCAN can give a metal moments that are too large, or that the real one lacks, and can choose the wrong order."], "structure": {"cell": {"a": 3.818, "c": 15.263}, "sites": [["Co", "1a", 0, 0, 0], ["Ru", "1b", 0, 0, 0.5], ["Ru", "2g", 0, 0, 0.2461], ["Ir", "1c", 0.5, 0.5, 0], ["Ir", "1d", 0.5, 0.5, 0.5], ["Ir", "2h", 0.5, 0.5, 0.2499], ["Ir", "4i", 0, 0.5, 0.124], ["Ir", "4i", 0, 0.5, 0.3745]], "relaxed_in": "r²SCAN", "starting_structure": "a calculated one from the Alexandria database"}, "values": {"is_altermagnet": false, "largest_spin_moment_within_a_sphere_μB": 2.03}, "ground_state": {"method": "r²SCAN", "program": "dft", "energy_above_hull_meV_per_atom": 10, "magnetic_order": "antiferromagnetic"}, "notes_on_the_results": {"notes": ["It isn't an altermagnet, since a translation takes one spin's atoms to the other's, which makes the two spins' bands the same at every k-point. None of the orders that were searched is one."]}}